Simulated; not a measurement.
{"formula": "YZn8", "space_group": "I4/mmm", "property": "orbital make-up of the electronic states", "method": {"name": "r²SCAN, with Löwdin's projections of the states", "program": "our DFT code", "known_error": "In our tests on 61 crystals, our DFT code and VASP agreed within 0.05 eV on a centre and 1 point on a share nine times in ten, but another choice of orbitals often changes a share by 10 to 60% of itself, and typically moves a centre by 0.1 eV, or by 0.3 for an early metal's d and 0.7 for a metal's p."}, "notes": ["Our DFT code projects the states on free atoms' orbitals, made orthogonal by Löwdin's method, and our own script averages over energy, so counts and shares are approximate.", "A shell's centre is the mean energy of the middle 80% of its filled states, over all its element's atoms, and its marks are the means around their 10% and 90% points. Its count includes its share of the bonds, so a formally empty shell has one too.", "In our tests against measurement (in arXiv:1505.05245 and arXiv:2007.11150), r²SCAN put the d states of Zn and Cd 1.6 to 3.2 eV too high.", "Energies are from the Fermi level, and states are counted down to −17 eV. A shell may have gaps between its marks, so its centre is a mean and needn't be a level. Weight in a distant band can pull a mark far out, and the centre too.", "Densities of states are of both spins, and are converged to about 5%, except beside narrow peaks and in dips. Those at the Fermi level are averaged over about 0.1 eV, so beside a steep edge they take in its tail.", "The d shell of Y is wide enough to take in part of the neighbours' states, so its weight in the filled states and at the Fermi level can be too high."], "caution": "Some of these results are doubtful; see the notes after them.", "values": {"filled_shells": {"Y 4d": {"electrons_per_atom": 3.3, "centre_eV": -2.14, "lower_mark_eV": -6.4, "upper_mark_eV": -0.5}, "Zn 3d": {"electrons_per_atom": 10.0, "centre_eV": -7.74, "lower_mark_eV": -8.4, "upper_mark_eV": -7.3}}, "states_at_the_fermi_level_per_eV_per_atom": 0.29, "mean_states_per_eV_per_atom_in_ranges_from_the_fermi_level": {"−1.5 to 0 eV": 0.32, "−0.3 to 0 eV": 0.22, "0 to 0.3 eV": 0.41, "0 to 1.5 eV": 0.33}, "shares_at_the_fermi_level_percent": {"Y 4d": 30, "Zn 3d": 2, "the rest": 68}, "states_at_the_fermi_level_per_eV_per_atom_of_its_element": {"Y 4d": 0.78, "Zn 3d": 0.007}}, "structure": {"cell": {"a": 8.405, "c": 4.107}, "sites": [["Y", "2a", 0, 0, 0], ["Zn", "8h", 0.3179, 0.3179, 0], ["Zn", "8i", 0.3473, 0, 0]], "relaxed_in": "r²SCAN", "starting_structure": "a calculated one from the Alexandria database"}, "ground_state": {"method": "r²SCAN", "program": "our DFT code", "energy_above_hull_meV_per_atom": 173, "magnetic_order": "none"}, "notes_on_the_results": {"notes": ["Within 1.5 eV of the Fermi level the density of states, per eV and atom and averaged over about 0.1 eV, is highest (0.44) at +0.20 eV. Within 1.5 eV of the Fermi level it is lowest (0.21) at −0.20 eV.", "The rest of the states lies in shells that aren't named, such as most elements' outer s, or in no orbital, as between the atoms. At the Fermi level it is so large that the named shells are a poor description. Most metals' empty p shells aren't projected on, so their neighbours' counts and shares take in part of that weight."]}, "run_times": {"this_property": ["Our DFT code, r²SCAN single point with density of states (9 atoms, 10×10×10 k-mesh, 18×18×18 k-mesh for the density of states): 52 s on 16 vCPUs (Intel Xeon)."]}}